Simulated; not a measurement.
{"formula": "VW2Al", "space_group": "Ama2", "property": "Bader charges", "method": {"name": "r²SCAN, with Bader's analysis of the density", "program": "our DFT code", "known_error": "In our tests on over 100 crystals, our DFT code's and VASP's mean charges of an element differed by 0.01 e in the median, and by about 0.3 e at most, in perchlorates, where our DFT code's match a calculation with all the electrons."}, "notes": ["Sites are numbered by element in the order of the structure's list, and are given only where an element's atoms differ by 0.05 e or more.", "A Bader charge is not an oxidation state: in a salt it's usually smaller, and in an alloy it also counts how the atoms share the space.", "Our own script averages the atoms' charges, and gives any maximum of the density on a bond between two like atoms of a non-metal or metalloid to those atoms.", "Electrons between the atoms, as in an electride, count as an atom's unless the density has a maximum there.", "The values leave out spin–orbit coupling."], "values": {"mean_charges_e": {"V": 0.75, "W": -1.05, "Al": 1.36}, "charges_of_unlike_sites_e": {"W1": -1.01, "W2": -1.1}, "mean_basin_volumes_Å3": {"V": 10.8, "W": 20.3, "Al": 7.6}}, "structure": {"cell": {"a": 4.975, "b": 6.877, "c": 6.906}, "sites": [["V", "4b", 0.25, 0.1275, 0], ["W", "4a", 0, 0, 0.3818], ["W", "4b", 0.25, 0.3757, 0.2517], ["Al", "4b", 0.25, 0.2576, 0.6281]], "relaxed_in": "r²SCAN", "starting_structure": "a calculated one from the Open Quantum Materials Database"}, "ground_state": {"method": "r²SCAN", "program": "our DFT code", "energy_above_hull_meV_per_atom": 18, "magnetic_order": "none"}, "run_times": {"this_property": ["Our DFT code, r²SCAN single point with Bader charges (8 atoms, 700 k-points): 87 s on 4 vCPUs (AMD EPYC)."]}}